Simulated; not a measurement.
{"formula": "CsLiTlCl3", "space_group": "P2_1/m", "property": "refractive index and optical absorption", "method": {"name": "r²SCAN+rVV10 by independent particles, moved to HSE06's gap, without excitons, local fields, phonons or spin–orbit coupling", "program": "dft", "known_error": "In our tests on 54 crystals with direct gaps over 1.2 eV, it missed the refractive index measured below the gap by 3% on average, while Abbe numbers were about a quarter too high, and absorption near the edge was often only half the measured."}, "notes": ["If p, d or f levels of Tl form a band edge, spin–orbit coupling mixes them, which can brighten a weak or forbidden transition, though not one that parity forbids, and can shrink the spread between polarisations.", "The onsets share the error of HSE06's gap. In our tests on ten halides of Tl or Pb, HSE06 without spin–orbit coupling missed the measured gap by 0.3 eV on average, either way.", "In our tests on five halides of Tl or Pb, HSE06's gap with the coupling was 0.4 to 1.0 eV narrower than the measured one.", "Coordinates of k are in the reciprocal axes of the conventional cell.", "The remaining notes are on the crystal's structure and ground state.", "Without spin–orbit coupling, the gap in r²SCAN+rVV10 of a halide of Tl or Pb is typically about 10% too narrow.", "With spin–orbit coupling a gap in r²SCAN+rVV10 is usually too narrow, so it needn't be nearer the real one than the gap without."], "caution": "Some of these results are doubtful; see the notes after them.", "structure": {"cell": {"a": 9.599, "b": 4.249, "c": 10.018, "beta": 98.19}, "sites": [["Cs", "2e", 0.1976, 0.25, 0.1578], ["Li", "2e", 0.596, 0.25, 0.0898], ["Tl", "2e", 0.178, 0.25, 0.6326], ["Cl", "2e", 0.5035, 0.25, 0.8548], ["Cl", "2e", 0.8377, 0.25, 0.1219], ["Cl", "2e", 0.868, 0.25, 0.5963]], "relaxed_in": "r²SCAN+rVV10", "starting_structure": "a calculated one from the Alexandria database"}, "values": {"refractive_index_at_long_wavelengths": 1.7, "electronic_permittivity": 2.9, "refractive_index_at_589_nm": 1.74, "refractive_index_at_589_nm_by_polarisation": {"at 12° from a": 1.72, "along b": 1.74, "at 20° from c": 1.75}, "birefringence_at_long_wavelengths": 0.029, "birefringence_at_589_nm": 0.034, "abbe_number": 30, "onset_of_direct_absorption_at_1_per_μm_eV": 5.04, "onset_above_band_gap_eV": 0.33, "onset_of_direct_absorption_at_10_per_μm_eV": 5.22, "direct_absorption_at_589_nm_per_μm": 0, "efficiency_of_an_ideal_solar_cell_0.5_μm_thick_by_direct_absorption_percent": 0.0}, "ground_state": {"method": "r²SCAN+rVV10", "program": "dft", "energy_above_hull_meV_per_atom": 53, "magnetic_order": "none"}, "notes_on_the_results": {"notes": ["Every transition is moved up by 0.58 eV, which makes the least direct gap 4.72 eV, as in HSE06. That is also its band gap, to within 0.02 eV.", "The transition across r²SCAN+rVV10's least direct gap, at the zone-boundary point k = (0.5, 0, −0.5), is forbidden or nearly so: its Kane energy 2|p|²/m is under 0.01 eV. The first transition at that point whose mean Kane energy is 1 eV or more lies 0.85 eV higher.", "Direct absorption that is under 1 per μm, but can still matter in a thick piece, begins at the least direct gap of 4.72 eV.", "Some polarisation reaches 1 per μm at 5.01 eV, and at 5.37 eV all of them do, a spread of 0.36 eV. The first polarisation lies at 40° from c and the last at 46° from c, 86° apart.", "Up to 12 eV, the mean ε₂, smoothed by 0.1 eV, has peaks of 3.8 at 6.5 eV, 3.9 at 7.2 eV and 2.7 at 10.1 eV.", "Spin–orbit coupling, which is left out, narrows the least direct gap by 0.17 eV, and may move the onsets by as much."]}, "run_times": {"this_property": ["HSE06 single point with band energies (12 atoms, 12 k-points, bands at 6 k-points): 15 s on 16 vCPUs (Intel Xeon).", "r²SCAN+rVV10 single point with independent-particle optics (12 atoms, 48 k-points, 116 bands, k·p interpolation between the k-points): 2.6 min on 4 vCPUs (Intel Xeon).", "r²SCAN+rVV10 single point with independent-particle optics (12 atoms, 48 k-points, 1 k-point for the optics, 33 empty bands): 82 s on 4 vCPUs (Intel Xeon).", "Together these used 20 vCPU-minutes."]}}